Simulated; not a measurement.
{"formula": "Be2SeS", "space_group": "P-4m2", "property": "orbital make-up of the electronic states", "method": {"name": "r²SCAN, with Löwdin's projections of the states", "program": "our DFT code", "known_error": "In our tests on 61 crystals, our DFT code and VASP agreed within 0.05 eV on a centre and 1 point on a share nine times in ten, but another choice of orbitals often changes a share by 10 to 60% of itself, and typically moves a centre by 0.1 eV, or by 0.3 for an early metal's d and 0.7 for a metal's p."}, "notes": ["Our DFT code projects the states on free atoms' orbitals, made orthogonal by Löwdin's method, and our own script averages over energy, so counts and shares are approximate.", "A shell's centre is the mean energy of the middle 80% of its filled states, over all its element's atoms, and its marks are the means around their 10% and 90% points. Its count includes its share of the bonds, so a formally empty shell has one too.", "Energies are from the valence-band top, and states are counted down to −17 eV. A shell may have gaps between its marks, so its centre is a mean and needn't be a level. Weight in a distant band can pull a mark far out, and the centre too.", "The shares of the highest filled and the lowest empty state are means over any states that are degenerate with them. Those within 0.3 eV can differ, since a flatter band nearby can outweigh that state.", "These states are calculated without spin–orbit coupling, which would split Se 4p.", "The remaining notes are on the crystal's structure and ground state.", "The gap in r²SCAN is typically 20 to 30% too narrow, by our tests."], "caution": "Some of these results are doubtful; see the notes after them.", "values": {"filled_shells": {"Se 4p": {"electrons_per_atom": 4.3, "centre_eV": -2.56, "lower_mark_eV": -5.0, "upper_mark_eV": -0.8}, "S 3p": {"electrons_per_atom": 4.5, "centre_eV": -3.17, "lower_mark_eV": -5.1, "upper_mark_eV": -1.3}}, "shares_within_0.3_eV_of_the_valence_band_top_percent": {"Se 4p": 56, "S 3p": 33, "the rest": 11}, "shares_within_0.3_eV_of_the_conduction_band_bottom_percent": {"Se 4p": 1, "the rest": 98}, "shares_of_the_highest_filled_state_percent": {"Se 4p": 60, "S 3p": 31, "the rest": 9}, "shares_of_the_lowest_empty_state_percent": {"the rest": 100}}, "structure": {"cell": {"a": 3.547, "c": 5.013}, "sites": [["Be", "2g", 0, 0.5, 0.2634], ["Se", "1a", 0, 0, 0], ["S", "1c", 0.5, 0.5, 0.5]], "relaxed_in": "r²SCAN", "starting_structure": "a calculated one, made by putting other elements into a structure from the Materials Project or the Crystallography Open Database and relaxing it with the learned potential PET-OMat"}, "ground_state": {"method": "r²SCAN", "program": "our DFT code", "energy_above_hull_meV_per_atom": 16, "magnetic_order": "none"}, "notes_on_the_results": {"notes": ["The rest of the states lies in shells that aren't named, such as most elements' outer s, or in no orbital, as between the atoms. At the conduction-band bottom it is so large that the named shells are a poor description.", "The remaining notes are on the crystal's structure and ground state.", "Another structure of this formula, one from Alexandria in space group I-42d, lies 6 meV per atom below the crystal."]}, "run_times": {"this_property": ["Our DFT code, r²SCAN single point with density of states (4 atoms, 245 k-points, 2,816-point k-mesh for the density of states): 10 s on 4 vCPUs (AMD EPYC)."]}}